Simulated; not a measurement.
{"formula": "CaMgRhGe2", "space_group": "I-4m2", "property": "electric field gradients and quadrupole couplings", "method": {"name": "r²SCAN", "program": "dft", "known_error": "In our tests on 74 crystals, 83 quadrupole couplings of various elements lay typically 10% from the measured ones, and within 25% four times in five, though small ones can be far off."}, "notes": ["The gradients are for atoms at rest. Vzz is the tensor's principal value of largest size. A coupling is the size of eQVzz/h, for the isotope's tabulated quadrupole moment Q (Stone, IAEA, INDC(NDS)-0833, 2021)."], "caution": "Some of these results are doubtful; see the notes after them.", "structure": {"cell": {"a": 4.12, "c": 11.194}, "sites": [["Ca", "2a", 0, 0, 0], ["Mg", "2c", 0, 0.5, 0.25], ["Rh", "2d", 0, 0.5, 0.75], ["Ge", "4e", 0, 0, 0.3883]], "relaxed_in": "r²SCAN", "starting_structure": "a calculated one from the Alexandria database"}, "values": {"sites": {"Ca": {"Vzz_1e21_V_per_m2": -0.01}, "Mg": {"Vzz_1e21_V_per_m2": 0.42, "asymmetry": 0.0, "Vzz_axis": "along c", "isotope": "25Mg", "quadrupole_coupling_size_MHz": 2.02, "highest_NQR_line_MHz": 0.606}, "Rh": {"Vzz_1e21_V_per_m2": 0.45, "asymmetry": 0.0}, "Ge": {"Vzz_1e21_V_per_m2": -4.71, "asymmetry": 0.94, "isotope": "73Ge", "quadrupole_coupling_size_MHz": 22.3, "highest_NQR_line_MHz": 3.44}}}, "ground_state": {"method": "r²SCAN", "program": "dft", "energy_above_hull_meV_per_atom": 100, "magnetic_order": "none"}, "notes_on_the_results": {"notes": ["At Ca, Rh and Ge, a coarser mesh of k-points may change the gradient by up to a quarter, or by 0.04 × 10²¹ V/m² where it is small.", "At Ca the asymmetry comes out as 0.00, and 43Ca's coupling and highest NQR line as 0.0087 and 0.0019 MHz. Only Vzz is given as a value, and it shows only that the gradient is near zero, since in a metal so small a one may be mostly the k-mesh's noise.", "Where the asymmetry is near 1, Vzz's sign and axis say little."]}, "run_times": {"this_property": ["r²SCAN single point with electric field gradients, 2 runs (5 atoms): 25 s (1,944 k-points) and 38 s (4,000 k-points) on 4 vCPUs (AMD EPYC)."]}}